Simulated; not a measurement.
{"material": "amorphous Si₈₇Ge₁₃ oxide", "nominal_atomic_percent": {"Ge": 4.33, "O": 66.67, "Si": 29.0}, "how_its_cells_were_made": "The learned potential PET-MAD-S 1.6 cooled 6 melts of about 100 atoms (starting temperature 4000 to 4500 K) at 89 to 99 K/ps, with its pressure corrected to DFT's, to 45% of their starting temperature, and then to 300 K in a few ps. VASP, in r²SCAN+rVV10 without spin, then relaxed each glass's atoms and volume at 0 K. Springs kept the hot anions from pairing. So fast a quench leaves more disorder than a real glass has, and the composition may really crystallise or unmix.", "cells": 6, "density": {"method": "The volume that VASP's r²SCAN+rVV10 gave after the learned potential's quench.", "known_error": "It was 4% from the measured density (root mean square) in 45 oxide glasses and dense films.", "caution": "Some of these results are doubtful; see the notes after them.", "g_per_cm3": 2.44, "notes_on_the_results": {"caution": ["In cell 6, 11% of the volume lies over 2.2 Å from any atom, where another cell of this glass has 3%. Such holes can put the density, the conductivity and the dielectric constants far under a dense film's."]}}, "thermal_conductivity": {"method": "Calculated by the harmonic theory of Allen and Feldman, in r²SCAN+rVV10 without spin, by our plane-wave PAW DFT code. That relaxed each cell's atoms again at its volume, to 0.003 eV/Å, and found its force constants by perturbation theory, at 500 eV and Γ. They were interpolated to 4×4×4 wavevectors, with the long-ranged forces of the Born charges. A mode's diffusivity sums its couplings to the others by the heat flux, and we gave that sum's delta function a Gaussian's standard deviation of 1.4 to 1.5 meV, which is four spacings of the lower half of the modes. The modes have Bose–Einstein statistics, and the structure is frozen at every temperature. Anharmonicity, the long free paths of sound waves, any electrons' heat and a film's interfaces are left out.", "known_error": "It usually reads low, and it failed its check on films. For about 55 bulk oxide glasses at room temperature, it gave a median 0.8 of the measured value, and 0.65 to 1.1 for eight in ten. About a quarter of those were measured as diffusivities, which we multiplied by our own heat capacities. For 19 oxide and nitride films the median was 0.8 too, but that range was 0.5 to 1.6, and it predicted the changes between one laboratory's films no better than assuming none. In–Zn and In–Ga–Zn oxides read 0.45 to 0.75, and no oxide of Hf or Zr could be checked. Other temperatures are nearly unchecked, and the cold values can be much lower still, as Si₃N₄'s was at 100 K.", "numerical_tests": "In tests on three to fourteen oxide cells each, other k-points, a higher cutoff or HSE06 moved the value at 300 K by under 2%. Twice the atoms moved Al₂O₃'s by 2%, and SiO₂'s by −1 ± 8%. VASP's force constants, with our own sum, agreed within 3% in two cells.", "at_300_k_w_per_m_k": 0.853, "its_standard_error_over_the_cells": 0.03, "by_cell_at_300_k_w_per_m_k": {"1": 0.911, "2": 0.834, "3": 0.801, "4": 0.904, "5": 0.903, "6": 0.767}, "thermal_diffusivity_at_300_k_mm2_per_s": 0.511, "by_temperature_w_per_m_k": {"100 K": 0.45, "150 K": 0.611, "200 K": 0.719, "250 K": 0.796, "300 K": 0.853, "400 K": 0.933, "500 K": 0.983, "600 K": 1.02}}, "minimum_thermal_conductivity": {"method": "Cahill and Pohl's formula, for comparison, with the speeds of sound from Voigt's averages of VASP's r²SCAN+rVV10 elastic constants. For those a learned potential proposed how the ions follow a strain.", "known_error": "For about 75 oxides and nitrides, the value at 300 K was a median 1.0 times the measured one, and 0.7 to 1.6 for eight in ten. Such cells' Young's moduli average about a fifth under the measured ones, so the speeds are probably a tenth low.", "longitudinal_and_transverse_speeds_km_per_s": [5.31, 3.26], "at_300_k_w_per_m_k": 0.96, "at_high_temperature_w_per_m_k": 1.1}, "thermodynamics": {"method": "Our harmonic sums over the same r²SCAN+rVV10 modes of our DFT code, at constant volume.", "known_error": "They weren't checked against measurements. They leave out anharmonicity, expansion, the glass transition and the configurational entropy.", "heat_capacity_j_per_g_k": {"100 K": 0.251, "150 K": 0.39, "200 K": 0.505, "250 K": 0.602, "300 K": 0.684, "400 K": 0.81, "500 K": 0.895, "600 K": 0.954}, "vibrational_entropy_at_300_k_j_per_k_and_mole_of_atoms": 14.7, "zero_point_energy_mev_per_atom": 102.0}, "vibrations": {"method": "Our sums over the same harmonic r²SCAN+rVV10 modes and Allen–Feldman diffusivities of our DFT code, with the cells pooled. A participation ratio is 1 where all atoms share a mode's energy equally.", "known_error": "They weren't checked against measurements. In four cells of various glasses, VASP's wavenumbers agreed within about 5 cm⁻¹ (root mean square). So small a cell describes the lowest band poorly, and overstates a localised mode's participation ratio.", "columns": ["per cent of the modes", "their mean diffusivity in mm²/s", "per cent of the conductivity at 300 K", "their mean participation ratio at Γ", "per cent of the infrared intensity at Γ, by the Born charges of every cell"], "by_wavenumber_per_cm": {"0 to 100": [6.7, 0.935, 20.1, 0.46, 0.0], "100 to 200": [11.8, 0.812, 29.7, 0.49, 0.3], "200 to 300": [12.3, 0.559, 19.9, 0.46, 1.4], "300 to 400": [13.2, 0.402, 13.8, 0.47, 4.4], "400 to 500": [11.4, 0.297, 7.6, 0.44, 9.5], "500 to 600": [4.8, 0.232, 2.1, 0.36, 2.7], "600 to 700": [5.6, 0.255, 2.2, 0.3, 2.6], "700 to 800": [6.3, 0.25, 1.9, 0.27, 3.8], "800 to 900": [6.6, 0.138, 0.9, 0.2, 6.4], "900 to 1000": [4.1, 0.071, 0.2, 0.09, 16.3], "1000 to 1100": [8.1, 0.157, 0.7, 0.18, 38.0], "1100 to 1200": [6.8, 0.26, 0.7, 0.21, 11.7], "1200 to 1300": [2.3, 0.183, 0.1, 0.09, 2.9]}}, "dielectric_response": {"method": "Perturbation theory in r²SCAN+rVV10 by our DFT code, on a shifted 2×2×2 mesh, with the ions' part from the harmonic modes at Γ. One soft mode can dominate that part in a cell, so these are medians over every cell.", "known_error": "These weren't themselves checked against measurements. In 356 oxide cells both constants were a median 2% above those of a method in VASP, whose static constant erred by about 25% against measured oxides. That one was 1.6 to 1.8 times too high for five of nine films with much La or Zr, and only 0.4 to 0.6 of the four highest measured constants, those of Nb₂O₅, SrTa₂O₆, LaLuO₃ and a bismuth borate.", "electronic_dielectric_constant": 2.19, "static_dielectric_constant": 4.02, "mean_born_charges_e": {"Ge": 3.14, "O": -1.61, "Si": 3.24}}, "run_times": ["r²SCAN+rVV10 relaxation, perturbation theory with a field and Allen–Feldman sums in our DFT code, 6 runs (99 to 102 atoms): 371 to 537 s each on 16 vCPUs (AMD EPYC)."]}